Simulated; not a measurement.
{"formula": "C26H34N4", "space_group": "P-1", "property": "orbital make-up of the electronic states", "method": {"name": "r²SCAN+rVV10, with Löwdin's projections of the states", "program": "our DFT code", "known_error": "In our tests on 61 crystals, our DFT code and VASP agreed within 0.05 eV on a centre and 1 point on a share nine times in ten, but another choice of orbitals often changes a share by 10 to 60% of itself, and typically moves a centre by 0.1 eV, or by 0.3 for an early metal's d and 0.7 for a metal's p."}, "notes": ["Our DFT code projects the states on free atoms' orbitals, made orthogonal by Löwdin's method, and our own script averages over energy, so counts and shares are approximate.", "A shell's centre is the mean energy of the middle 80% of its filled states, over all its element's atoms, and its marks are the means around their 10% and 90% points. Its count includes its share of the bonds, so a formally empty shell has one too.", "Energies are from the valence-band top, and states are counted down to −12 eV. A shell may have gaps between its marks, so its centre is a mean and needn't be a level. Weight in a distant band can pull a mark far out, and the centre too.", "The shares of the highest filled and the lowest empty state are means over any states that are degenerate with them. Those within 0.3 eV can differ, since a flatter band nearby can outweigh that state.", "The rest of the states lies in shells that aren't named, such as most elements' outer s, or in no orbital, as between the atoms."], "caution": "Some of these results are doubtful; see the notes after them.", "values": {"filled_shells": {"C 2p": {"electrons_per_atom": 2.8, "centre_eV": -5.58, "lower_mark_eV": -9.5, "upper_mark_eV": -2.4}, "H 1s": {"electrons_per_atom": 0.7, "centre_eV": -5.91, "lower_mark_eV": -10.2, "upper_mark_eV": -2.7}, "N 2p": {"electrons_per_atom": 3.4, "centre_eV": -4.11, "lower_mark_eV": -9.0, "upper_mark_eV": -0.5}}, "shares_within_0.3_eV_of_the_valence_band_top_percent": {"C 2p": 69, "N 2p": 21, "H 1s": 8, "the rest": 3}, "shares_within_0.3_eV_of_the_conduction_band_bottom_percent": {"C 2p": 94, "H 1s": 2, "N 2p": 1, "the rest": 3}, "shares_of_the_highest_filled_state_percent": {"C 2p": 96, "H 1s": 1, "N 2p": 1, "the rest": 1}, "shares_of_the_lowest_empty_state_percent": {"C 2p": 94, "H 1s": 2, "N 2p": 1, "the rest": 3}}, "structure": {"cell": {"a": 5.193, "b": 8.115, "c": 12.139, "alpha": 79.33, "beta": 88.1, "gamma": 89.44}, "sites": [["C", "2i", 0.0079, 0.0906, 0.2235], ["C", "2i", 0.0444, 0.6134, 0.8101], ["C", "2i", 0.0632, 0.3779, 0.4319], ["C", "2i", 0.1285, 0.2437, 0.3646], ["C", "2i", 0.1428, 0.649, 0.4886], ["C", "2i", 0.1776, 0.9212, 0.8684], ["C", "2i", 0.2065, 0.5268, 0.4193], ["C", "2i", 0.2307, 0.6249, 0.9015], ["C", "2i", 0.2924, 0.798, 0.4734], ["C", "2i", 0.351, 0.7793, 0.0411], ["C", "2i", 0.4147, 0.5638, 0.3392], ["C", "2i", 0.4521, 0.2892, 0.6746], ["C", "2i", 0.4859, 0.8299, 0.3934], ["H", "2i", 0.0008, 0.0235, 0.7124], ["H", "2i", 0.091, 0.5053, 0.7712], ["H", "2i", 0.1518, 0.4057, 0.1517], ["H", "2i", 0.1269, 0.0282, 0.9082], ["H", "2i", 0.1245, 0.1216, 0.4205], ["H", "2i", 0.207, 0.1, 0.1875], ["H", "2i", 0.2201, 0.5104, 0.9653], ["H", "2i", 0.2519, 0.8869, 0.5279], ["H", "2i", 0.3358, 0.6673, 0.1063], ["H", "2i", 0.3272, 0.2574, 0.3299], ["H", "2i", 0.2964, 0.2643, 0.7373], ["H", "2i", 0.3741, 0.9432, 0.8307], ["H", "2i", 0.3059, 0.8883, 0.0793], ["H", "2i", 0.4298, 0.6345, 0.8653], ["H", "2i", 0.4088, 0.053, 0.6185], ["H", "2i", 0.4693, 0.4728, 0.2879], ["H", "2i", 0.4471, 0.2094, 0.9913], ["N", "2i", 0.0537, 0.7651, 0.7242], ["N", "2i", 0.1705, 0.7689, 0.9538]], "relaxed_in": "r²SCAN+rVV10", "starting_structure": "a measured one from the Crystallography Open Database"}, "ground_state": {"method": "r²SCAN+rVV10", "program": "our DFT code", "energy_above_hull_meV_per_atom": 144, "magnetic_order": "none"}, "notes_on_the_results": {"notes": ["What a shell has below the lowest energy that is counted, as in the 2s bands of N, O and F, is left out, so its count can be short. That limit may run through a band here, so the marks and centres of H 1s may depend on it.", "The remaining notes are on the crystal's structure and ground state.", "Its volume ends 5% smaller than in the measured structure from which it began. The calculation leaves out thermal and zero-point expansion.", "In our tests on crystals of molecules, so narrow a gap in r²SCAN+rVV10 was typically 25 to 40% narrower than HSE06's, which may itself be too narrow."]}, "run_times": {"this_property": ["Our DFT code, r²SCAN+rVV10 single point with density of states (64 atoms, 60 k-points, 385-point k-mesh for the density of states): 2.2 min on 16 vCPUs (AMD EPYC)."]}}